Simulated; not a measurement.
{"formula": "BaIrO3", "space_group": "Pm-3m", "property": "sound speeds, the Debye temperature, and rough estimates of the thermal conductivity", "method": {"name": "Christoffel's equation for sound, starting from the crystal as relaxed in r²SCAN+D3", "program": "dft", "run_in": "r²SCAN+D3", "by_quantity": ["Debye temperature, longitudinal speed of sound, transverse speed of sound: r²SCAN+D3, from the elastic constants"], "in_general": "The elastic constants, from strained cells in the ground state's own method, give the speeds and the Debye temperature. Cahill's model gives the conductivity of a glass, and Slack's formula a rough one for the crystal, with no scattering calculated and the anharmonicity guessed from Poisson's ratio. In our test on 51 measured crystals, with r²SCAN's elastic constants, Slack's was typically off by a factor of 2.6, either way. The ground state's own program gives the stresses. Our own scripts fit the elastic constants to them, and apply the published formulas.", "caveats": ["The ground state's runs didn't search the filling of the open d or f shell, so a state of lower energy, perhaps with a gap, may have been missed."]}, "structure": {"cell": {"a": 4.015}, "sites": [["Ba", "1a", 0, 0, 0], ["Ir", "1b", 0.5, 0.5, 0.5], ["O", "3c", 0, 0.5, 0.5]], "relaxed_in": "r²SCAN+D3", "starting_structure": "a calculated one from the Materials Project"}, "values": {"longitudinal_sound_speed_of_a_polycrystal_in_km/s": 5.45, "shear_sound_speed_of_a_polycrystal_in_km/s": 2.85, "Debye_mean_of_the_sound_speeds_in_km/s": 3.18, "highest_sound_speed_in_any_direction_in_km/s": 5.52, "lowest_sound_speed_in_any_direction_in_km/s": 2.7, "acoustic_impedance_of_a_polycrystal_in_MRayl": 52.8, "Debye_temperature_from_the_elastic_constants_in_K": 404, "least_lattice_thermal_conductivity_at_300_K_by_Cahill's_model_in_W/(m_K)": 0.99, "lattice_thermal_conductivity_at_300_K_by_Slack's_formula_in_W/(m_K)": null}, "notes_on_the_results": {"notes": ["Sound, from the elastic constants by the DFT code's r²SCAN+D3: in a polycrystal 5.45 km/s lengthwise and 2.85 in shear, from a bulk modulus of 183 GPa, a shear modulus of 78.5 GPa and a density of 9.69 g/cm³. Its acoustic impedance is 52.8 MRayl.", "The three waves' speeds in km/s are 5.35, 2.94 and 2.94 along a. Over all directions they range from 2.70 to 5.52.", "Debye temperature: 404 K, from a mean speed of 3.18 km/s, which is over the single crystal's directions and weights the slowest waves most.", "Cahill's model gives 0.99 W/(m K) at 300 K for the conductivity that its lattice would have as a glass, which is roughly the least that it could have.", "In r²SCAN+D3 it is a metal, whose electrons carry and scatter heat, so Slack's estimate is left out."]}, "run_times": {"this_calculation": ["r²SCAN+D3 relaxation in a fixed cell for the elastic constants, 6 runs (10 atoms, 2,601 k-points, spin-polarised, 1 step): 30 s to 2.1 min each on 16 vCPUs, summing to 6.4 min."]}}